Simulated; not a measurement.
{"formula": "InTiIrO6", "space_group": "P4_2nm", "property": "electric field gradients and quadrupole couplings", "method": {"name": "r²SCAN", "program": "dft", "known_error": "These runs use the DFT code's usual PAW data, as the ground state did."}, "notes": ["The gradients are for atoms at rest. Vzz is the tensor's principal value of largest size. A coupling is the size of eQVzz/h, for the isotope's tabulated quadrupole moment Q (Stone, IAEA, INDC(NDS)-0833, 2021). A site's number counts its element's sites in the structure's order.", "Spin–orbit coupling is left out, which can move the gradients at and beside In and Ir. In our tests it moved some heavy elements' by next to nothing, and Bi's in Bi₂Se₃ by over half.", "The gradients are those of the magnetic state, whose order, uneven filling of the orbitals or slight distortion can give a site a gradient or an asymmetry that the structure's symmetry forbids. Where it makes a site's atoms differ, the largest is given. An NQR line leaves out the hyperfine field of that order, which would split it.", "The gradient at Ir depends on how its open d shell is filled, which spin–orbit coupling, left out here, can change. In our tests on four salts of Fe with nearly degenerate d orbitals, the splittings were mostly 1.6 to 3 times too large.", "The remaining notes are on the crystal's structure and ground state.", "The magnetic orders were compared without spin–orbit coupling, which is strong on Ir, and can change which is lowest.", "r²SCAN can choose the wrong magnetic order, or give one to a crystal that really has none."], "caution": "The crystal's structure or ground state is in some doubt; see the notes after the results.", "values": {"sites": {"In": {"Vzz_1e21_V_per_m2": 7.41, "asymmetry": 0.64, "isotope": "115In", "quadrupole_coupling_size_MHz": 138, "highest_NQR_line_MHz": 22.3}, "Ti": {"Vzz_1e21_V_per_m2": 3.34, "asymmetry": 0.5, "isotope": "49Ti", "quadrupole_coupling_size_MHz": 19.9, "highest_NQR_line_MHz": 4.16}, "Ir": {"Vzz_1e21_V_per_m2": 22.4, "asymmetry": 0.05, "Vzz_axis": "at right angles to c (towards a neighbouring O)", "isotope": "191Ir", "quadrupole_coupling_size_MHz": 442, "highest_NQR_line_MHz": 221}, "O1": {"Vzz_1e21_V_per_m2": 7.31, "asymmetry": 0.48, "isotope": "17O", "quadrupole_coupling_size_MHz": 4.52, "highest_NQR_line_MHz": 1.3}, "O2": {"Vzz_1e21_V_per_m2": 7.36, "asymmetry": 0.68, "isotope": "17O", "quadrupole_coupling_size_MHz": 4.56, "highest_NQR_line_MHz": 1.27}, "O3": {"Vzz_1e21_V_per_m2": 7.3, "asymmetry": 0.72, "isotope": "17O", "quadrupole_coupling_size_MHz": 4.52, "highest_NQR_line_MHz": 1.25}}}, "structure": {"cell": {"a": 4.655, "c": 9.427}, "sites": [["In", "2a", 0, 0, 0], ["Ti", "2a", 0, 0, 0.3341], ["Ir", "2a", 0, 0, 0.6665], ["O", "4c", 0.1803, 0.1803, 0.4983], ["O", "4c", 0.2032, 0.2032, 0.8211], ["O", "4c", 0.2091, 0.2091, 0.1783]], "relaxed_in": "r²SCAN", "starting_structure": "a calculated one from the Alexandria database"}, "ground_state": {"method": "r²SCAN", "program": "dft", "energy_above_hull_meV_per_atom": 58, "magnetic_order": "antiferromagnetic"}, "notes_on_the_results": {"notes": ["Among the atoms of Ir, Vzz lies along 2 different directions.", "By Löwdin's projections in the DFT code, Ir's d orbitals hold 6.72 electrons, and dxy + dx²−y² − (dxz + dyz)/2 − dz² is +0.48, with z along the axis of Vzz. These counts move charge from anions to cations, so they compare only between sites with like neighbours, and to about 0.03 electron. A positive imbalance makes Vzz more positive, but uneven p orbitals, which aren't counted, often outweigh it.", "The gradient at Ir is less sure than the known error says.", "The remaining notes are on the crystal's structure and ground state.", "Without a U, the gap in r²SCAN of a compound with moments on an open d shell can be several times too narrow.", "By the formula's charges, its Ir has four 5d electrons, and in an octahedron spin–orbit coupling usually leaves such an ion with no moment (J = 0). So the real crystal may well have no moments on Ir, and no order of them. In our tests K₂OsBr₆ and Ba₂YIrO₆ kept their moments even with the coupling, though both are really non-magnetic (Warzanowski et al., doi:10.1103/PhysRevB.108.125120, 2023; and Hammerath et al., arXiv:1707.06027, 2017)."]}, "run_times": {"this_property": ["r²SCAN single point with electric field gradients (36 atoms, 96 k-points, spin-polarised): 2.1 min on 4 vCPUs (Intel Xeon).", "r²SCAN single point (36 atoms, 96 k-points, spin-polarised): 53 s on 16 vCPUs (Intel Xeon).", "Together these used 23 vCPU-minutes."]}}